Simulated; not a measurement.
{"formula": "Cu2MnO4", "space_group": "Fdd2", "property": "magnetic ordering temperature, exchange couplings and magnons", "method": {"name": "r²SCAN+U (U = 3 eV on Cu and 1.7 eV on Mn) fit to collinear orders' energies, with a classical Monte Carlo", "program": "The DFT code and UppASD 6.0.2", "known_error": "On oxides and fluorides with a U it was mostly too low, and came within a quarter of the measured ordering temperature for 7 of 9 in our first test but only 1 of 11 in a second, where it gave 0.1 to 2 times the measured one, and it was far too high for a ferromagnetic iodide."}, "notes": ["These values belong to the calculated collinear order, which may well not be the real one, and another order would have others.", "The couplings are from the energies of collinear orders, with the relaxed crystal held. 26 runs were made, in cells of up to 28 atoms. The k-meshes have 64 to 135 points.", "The magnons are from linear spin-wave theory without anisotropy.", "Without a U, this fit gave KCuF₃ five times its measured temperature, so with spins on Cu its temperatures may be far too high.", "The Curie–Weiss temperature is much rougher than an ordering temperature, and can have the wrong sign where couplings compete.", "A coupling's neighbours are the number of such pairs that an atom of its first site has, on average.", "With a U the couplings and magnons may still be too strong. Classical spins order too low, which can hide that in the temperature.", "An element's sites are numbered as they come in the structure.", "The remaining notes are on the crystal's structure and ground state.", "In our tests on ten oxides and oxychlorides of divalent Cu, the gap in r²SCAN with a U missed measured ones by 0.4 eV on average, and was from 1.0 too narrow to 0.4 too wide.", "r²SCAN+U can choose the wrong magnetic order, or give one to a crystal that really has none.", "Where Cu is beyond divalent, the gap and the moments can be false: r²SCAN with a U gave both to LaCuO₃, whose films are paramagnetic metals (Wang et al., arXiv:2504.07369, 2025).", "With a U, an order of the d orbitals can distort a crystal far more than it really does."], "caution": "Some of these results are doubtful; see the notes after them.", "values": {"neel_temperature_K": 54, "mean_field_temperature_K": 84, "curie_weiss_temperature_K": -52, "model_keeps_the_order": true, "magnon_bandwidth_meV": 47, "fastest_magnon_speed_km_per_s": 4.1, "slowest_magnon_speed_km_per_s": 2.9, "mean_spins_with_what_they_induce_μB": {"Cu1": 1.0, "Mn": 4.0}, "chief_couplings": [{"pair": "Cu1–Mn", "distance_Å": 3.08, "neighbours": 2, "spins": "parallel", "J_meV": 2.09}, {"pair": "Cu1–Mn", "distance_Å": 3.38, "neighbours": 2, "spins": "opposed", "J_meV": -7.15}, {"pair": "Cu1–Mn", "distance_Å": 4.73, "neighbours": 2, "spins": "opposed", "J_meV": -1.84}, {"pair": "Cu1–Mn", "distance_Å": 5.35, "neighbours": 2, "spins": "parallel", "J_meV": 1.9}, {"pair": "Cu1–Cu1", "distance_Å": 3.9, "neighbours": 4, "spins": "opposed", "J_meV": 0.4}, {"pair": "Cu1–Cu1", "distance_Å": 6.19, "neighbours": 2, "spins": "parallel", "J_meV": -1.57}, {"pair": "Mn–Mn", "distance_Å": 3.9, "neighbours": 4, "spins": "opposed", "J_meV": -0.65}, {"pair": "Mn–Mn", "distance_Å": 5.49, "neighbours": 2, "spins": "parallel", "J_meV": -1.32}, {"pair": "Mn–Mn", "distance_Å": 6.19, "neighbours": 2, "spins": "parallel", "J_meV": -1.94}]}, "structure": {"cell": {"a": 6.186, "b": 9.068, "c": 11.071}, "sites": [["Cu", "8a", 0, 0, 0], ["Cu", "8a", 0, 0, 0.2487], ["Mn", "8a", 0, 0, 0.6227], ["O", "16b", 0.0428, 0.2113, 0.996], ["O", "16b", 0.0475, 0.3003, 0.7517]], "relaxed_in": "r²SCAN+U (U = 3 eV on Cu and 1.7 eV on Mn)", "starting_structure": "a calculated one from the Open Quantum Materials Database"}, "ground_state": {"method": "r²SCAN+U", "program": "dft", "energy_above_hull_meV_per_atom": 210, "magnetic_order": "antiferromagnetic", "kind_of_order_is_decided_in_this_method": false}, "notes_on_the_results": {"notes": ["They are fitted to E = −Σ J e·e over pairs of unit vectors, so a positive J favours parallel spins. There are 16 couplings, out to 6.2 Å, which take in those of longer bonds. Of the couplings, 7 are too small to tell from none, and taken as none. The fit misses the energies by 0.39 meV per spin, where those energies span 26 meV per spin. So large a misfit could hide weak couplings that matter, so the results are rough.", "All of one atom's couplings add up to: Cu1 +21.2, Mn +22.0 meV. In such a sum each counts as positive where it favours this order. In the model, parallel spins lie 18 meV per spin above this order, with the structure held.", "In the model this order is stable against every small turn, so no spiral, canting or other order lies lower.", "With the same couplings, quantum spins that all had one S would have mean-field and Curie–Weiss temperatures (S + 1)/S times as large as these classical ones. But the model's moments differ in size, and if the real spins do too, no such factor holds.", "The remaining notes are on the crystal's structure and ground state.", "The crystal's relaxation began in space group Fddd with 14 atoms in the primitive cell, and didn't keep that symmetry.", "Against the structure on which the magnetic orders were first compared, the lowest one's relaxation shifts atoms by up to 0.07 Å."]}, "run_times": {"this_property": ["r²SCAN+U single point, 24 runs (spin-polarised): from 12 s (14 atoms, 135 k-points) to 54 s (28 atoms, 64 k-points) on 16 vCPUs, summing to 15 min.", "r²SCAN+U single point, 2 runs (14 atoms, 135 k-points, spin-polarised): 29 to 33 s each on 4 vCPUs (AMD EPYC).", "UppASD, classical Heisenberg Monte Carlo temperature scan with the model's ground state and spin waves (4 spins and 30 couplings per cell, supercells of some thousands of spins): 29 s on 16 vCPUs (AMD EPYC).", "Together these used 4.2 vCPU-hours."]}}